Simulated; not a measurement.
{"formula": "Pb4Ga4GeS12", "space_group": "P-42_1c", "property": "an insulator's optical gap, which is its quasiparticle gap less the exciton's binding", "method": {"name": "G₀W₀ with the Wannier–Mott model, starting from the crystal as relaxed in r²SCAN", "program": "dft", "as_run": ["Optical gap by G₀W₀, with the Wannier–Mott model in place of the Bethe–Salpeter equation, in the DFT code, from r²SCAN's states on its structure from r²SCAN. Spin–orbit coupling, phonons and the ions' screening are left out."], "by_quantity": ["optical gap: G₀W₀ and the Wannier–Mott model, for the lowest exciton, which may be dark or indirect; with the binding by the Wannier–Mott model"], "in_general": "The lowest singlet exciton's binding energy is taken off G₀W₀'s gap from r²SCAN, which copper can make 1 eV too low. Spin–orbit coupling, phonons and the ions' screening are left out. The result missed 45 measured optical gaps above 3 eV by 0.4 eV on average, against HSE06's 0.8. It was 0.3 eV too high in d⁰ and f⁰ oxides under 5 eV, probably partly because our basis is incomplete, and averaged 0.3 too low above 5 eV. The DFT code calculates the quasiparticle levels and solves the equation. Our own scripts extrapolate both in k-points and basis, subtract the binding from the gap, and use the Wannier–Mott formula for an exciton that is too wide.", "caveats": ["No parameter was fitted to measurement, but r²SCAN is G₀W₀'s usual start here because it came nearest to measured gaps in tests, which may have included this crystal."]}, "notes": ["Optical gap by G₀W₀, with the Wannier–Mott model in place of the Bethe–Salpeter equation, in the DFT code, from r²SCAN's states on its structure from r²SCAN. Spin–orbit coupling, phonons and the ions' screening are left out."], "caution": "Some of these results are doubtful; see the notes after them.", "structure": {"cell": {"a": 12.782, "c": 6.21}, "sites": [["Pb", "8e", 0.0079, 0.3166, 0.4057], ["Ga", "8e", 0.148, 0.764, 0.957], ["Ge", "2a", 0, 0, 0], ["S", "8e", 0.019, 0.6406, 0.9652], ["S", "8e", 0.0923, 0.0966, 0.2294], ["S", "8e", 0.1898, 0.7943, 0.3092]], "relaxed_in": "r²SCAN", "starting_structure": "a measured one from the Crystallography Open Database"}, "values": {"optical_gap_by_G₀W₀_and_the_Wannier–Mott_model_in_eV": "3.21 (with the binding by the Wannier–Mott model)", "energy_of_the_lowest_direct_exciton_by_G₀W₀_and_the_Wannier–Mott_model_in_eV": 3.34, "excess_of_the_least_direct_gap_over_the_band_gap_by_G₀W₀_before_the_exciton_in_eV": 0.13, "binding_energy_of_the_exciton_that_the_optical_gap_counts_in_eV": "0.25 (by the Wannier–Mott model)", "band_gap_by_G₀W₀_before_the_exciton_in_eV": 3.46, "is_found_to_have_a_dark_or_weak_lowest_exciton_with_no_bright_line_within_0.4_eV_(counted_as_no_if_its_brightness_isn't_calculated)": false}, "notes_on_the_results": {"notes": ["Band gap by G₀W₀: 3.46 eV, indirect, from M to A. The least direct gap is 3.59 eV, at A.", "The exciton is too wide for the equation's k-meshes, so its binding there isn't settled. The Wannier–Mott model stands in, with r²SCAN's masses and an electronic permittivity of 6.74 by perturbation theory, and the finest mesh sets a ceiling. Together they give a binding energy of 0.25 eV. These bands suit that model poorly, so the value is rough. The exciton's brightness isn't calculated.", "Optical gap: 3.21 eV, with a numerical error of about 0.14 eV. The binding energy is taken off the band gap, which lies a little under the least direct one.", "Spin–orbit coupling narrows r²SCAN's gap by 0.31 eV, which isn't included."], "on_the_method": {"caveats": ["The exciton is too wide for the equation's k-meshes, so its binding there isn't settled. The Wannier–Mott model stands in, with r²SCAN's masses and an electronic permittivity of 6.74 by perturbation theory, and the finest mesh sets a ceiling."], "uncertainty_of_the_calculation": {"optical gap": "0.14 eV"}}}, "run_times": {"this_calculation": ["G₀W₀@r²SCAN quasiparticle energies with their ground state, 3 runs (42 atoms): from 42 s (2 k-points, 2,498 bands, 100 eV screening cutoff) to 5.2 min (4 k-points, 2,498 bands, 100 eV screening cutoff) on 16 vCPUs, summing to 7.9 min.", "G₀W₀@r²SCAN quasiparticle energies with their ground state, 3 runs (42 atoms): from 4.6 min (8 k-points, 2,498 bands, 100 eV screening cutoff) to 24 min (2 k-points, 9,916 bands, 260 eV screening cutoff) on 60 vCPUs (AMD EPYC), summing to 33 min.", "r²SCAN single point with band energies, 2 runs (42 atoms, 12 k-points): 27 s (bands at 2 k-points) and 29 s (bands at 1 k-point) on 4 vCPUs (AMD EPYC).", "r²SCAN single point with band energies, 3 runs (42 atoms, 54 k-points): from 20 s (bands at 6 k-points) to 3.2 min (bands at 53 k-points) on 16 vCPUs (AMD EPYC), summing to 4.2 min.", "r²SCAN DFPT permittivity and Born charges with their ground state (42 atoms, 24 k-points, 128-point k-mesh for the field's response in a reduced basis): 7.2 min on 32 vCPUs (AMD EPYC).", "BSE@r²SCAN singlet and triplet excitons with their ground state and RPA screening, 4 runs (42 atoms, 40 valence and 10 conduction bands, 815 empty bands in the screening, 50 eV screening cutoff): from 3.3 min (6 k-points) to 21 min (24 k-points) on 16 vCPUs (AMD EPYC), summing to 44 min.", "r²SCAN+SOC single point with band energies (42 atoms, 12 k-points, with a search for the band edges over many further k-points): 4.3 min on 16 vCPUs (AMD EPYC).", "Together these used 53 vCPU-hours."]}}